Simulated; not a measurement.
{"formula": "Pd2RuSe2", "space_group": "Ibam", "property": "Mössbauer parameters", "of": {"nucleus": "99Ru"}, "method": {"name": "r²SCAN", "program": "dft", "known_error": "In our tests its isomer shifts missed 11 measured ones by 0.06 mm/s on average, of a range of 1.9."}, "notes": ["The parameters are for atoms at rest. Velocities are for the γ ray of 89.4 keV. The coupling is eQVzz, for the excited level's tabulated quadrupole moment Q of +231 mb (Stone, IAEA, INDC(NDS)-0833, 2021).", "The isomer shift is against Ru metal, from the density at the nucleus by a straight line that is fitted to the measured shifts of 11 sites. Four of those are complex ions, which we calculated in salts of our own choice. We haven't compared this nucleus's calculated couplings with measured ones."], "values": {"sites": {"Ru": {"isomer_shift_mm_per_s": -0.5, "quadrupole_coupling_mm_per_s": -0.25, "Vzz_1e21_V_per_m2": -3.27, "asymmetry": 0.14, "Vzz_axis": "along c (towards a neighbouring Ru)"}}}, "structure": {"cell": {"a": 5.989, "b": 10.552, "c": 5.381}, "sites": [["Pd", "8j", 0.1124, 0.3883, 0], ["Ru", "4a", 0, 0, 0.25], ["Se", "8j", 0.2099, 0.1487, 0]], "relaxed_in": "r²SCAN", "starting_structure": "a calculated one from the Alexandria database"}, "ground_state": {"method": "r²SCAN", "program": "dft", "energy_above_hull_meV_per_atom": 57, "magnetic_order": "none"}, "notes_on_the_results": {"notes": ["By Löwdin's projections, Ru's d orbitals hold 7.39 electrons, and dxy + dx²−y² − (dxz + dyz)/2 − dz² is +0.12, with z along the axis of Vzz. These counts move charge from anions to cations, so they compare only between sites with like neighbours, and to about 0.03 electron. A positive imbalance makes Vzz more positive, but uneven p orbitals, which aren't counted, often outweigh it."]}, "run_times": {"this_property": ["r²SCAN single point with electric field gradients, 2 runs (10 atoms): 19 s (1,152 k-points) and 38 s (2,400 k-points) on 16 vCPUs (Intel Xeon).", "r²SCAN single point (10 atoms, 576 k-points): 65 s on 4 vCPUs (Intel Xeon).", "Together these used 20 vCPU-minutes."]}}